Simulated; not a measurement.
{"formula": "MgAl2O4", "space_group": "Pnma", "property": "refractive index and optical absorption", "method": {"name": "r²SCAN by independent particles, moved to HSE06's gap, without excitons, local fields, phonons or spin–orbit coupling", "program": "dft", "known_error": "In our tests on 54 crystals with direct gaps over 1.2 eV, it missed the refractive index measured below the gap by 3% on average, while Abbe numbers were about a quarter too high, and absorption near the edge was often only half the measured."}, "notes": ["The remaining notes are on the crystal's structure and ground state.", "A crystal with this formula and space group has been made, but this one began from another, predicted structure, and needn't have the same arrangement of atoms.", "The gap in r²SCAN is typically 20 to 30% too narrow, by our tests."], "values": {"refractive_index_at_long_wavelengths": 1.68, "electronic_permittivity": 2.83, "refractive_index_at_589_nm": 1.7, "refractive_index_at_589_nm_by_polarisation": {"along a": 1.7, "along b": 1.71, "along c": 1.68}, "birefringence_at_long_wavelengths": 0.025, "birefringence_at_589_nm": 0.026, "abbe_number": 68, "onset_of_direct_absorption_at_1_per_μm_eV": 6.01, "onset_above_band_gap_eV": 0.13, "onset_of_direct_absorption_at_10_per_μm_eV": 6.99, "direct_absorption_at_589_nm_per_μm": 0, "efficiency_of_an_ideal_solar_cell_0.5_μm_thick_by_direct_absorption_percent": 0.0}, "measured": ["Measured on MgAl2O4 (Fd-3m): electronic permittivity 3 (square of refractive index).", "Measured on MgAl2O4 (Fd-3m): electronic permittivity 3 (from n squared).", "Measured on MgAl2O4 (Fd-3m): electronic permittivity 2.96 (square of refractive index).", "Measured on MgAl2O4 (spinel, Fd-3m): refractive index 1.723 (at 589 nm, approximate value).", "Measured on MgAl2O4 (spinel, Fd-3m): refractive index 1.72 (visible light).", "Measured on MgAl2O4 (spinel, Fd-3m): refractive index 1.718 (at 589 nm, red gem spinel).", "Measured on MgAl2O4 (cubic spinel, Fd-3m): refractive index 1.72 (ceramic).", "Measured on MgAl2O4 (spinel, Fd-3m): refractive index 1.71 (single crystal, at 589 nm, refractometer).", "Measured on MgAl2O4 (spinel, Fd-3m): refractive index 1.718 (at 589 nm).", "Measured on MgAl2O4 (Fd-3m): refractive index 1.718 (powder, at 589 nm, grain immersion).", "Measured on MgAl2O4 (spinel, Fd-3m): refractive index 1.723 (at 589 nm)."], "structure": {"cell": {"a": 9.198, "b": 3.009, "c": 9.711}, "sites": [["Mg", "4c", 0.16, 0.25, 0.2309], ["Al", "4c", 0.1083, 0.25, 0.5731], ["Al", "4c", 0.1121, 0.25, 0.9159], ["O", "4c", 0.0239, 0.25, 0.3931], ["O", "4c", 0.2034, 0.25, 0.7503], ["O", "4c", 0.2624, 0.25, 0.0288], ["O", "4c", 0.4897, 0.25, 0.3974]], "relaxed_in": "r²SCAN", "starting_structure": "a calculated one from the Open Quantum Materials Database"}, "ground_state": {"method": "r²SCAN", "program": "dft", "energy_above_hull_meV_per_atom": 83, "magnetic_order": "none"}, "notes_on_the_results": {"notes": ["Every transition is moved up by 0.99 eV, which makes the least direct gap 5.87 eV, as in HSE06. That is also its band gap.", "The transition across r²SCAN's least direct gap, at Γ, is allowed: its Kane energy 2|p|²/m is 1.76 eV, as a mean over polarisations (0.00 along a, 0.00 along b and 5.3 along c).", "Some polarisation reaches 1 per μm at 5.89 eV, and at 6.40 eV all of them do, a spread of 0.51 eV. By axis, it is first reached at 6.15 eV along a, 6.40 eV along b and 5.89 eV along c.", "Up to 13 eV, the mean ε₂, smoothed by 0.1 eV, has a peak of 2.3 at 10.2 eV.", "The onsets share the error of HSE06's gap. In our tests on crystals other than halides to which it gave 4 to 6 eV, HSE06 missed 14 measured band gaps by 0.4 eV on average, nearly always too narrow, and 28 edges of absorption by as much, either way.", "The remaining notes are on the crystal's structure and ground state.", "The crystal lies 83 meV per atom above another structure of this formula, a measured one (COD 9005807) in space group Fd-3m."]}, "run_times": {"this_property": ["HSE06 single point with band energies (28 atoms, 24 k-points, bands at 2 k-points): 17 s on 16 vCPUs (AMD EPYC).", "r²SCAN single point with independent-particle optics (28 atoms, 81 k-points, 147 bands, k·p interpolation between the k-points): 56 s on 4 vCPUs (AMD EPYC).", "r²SCAN single point with independent-particle optics (28 atoms, 81 k-points, 1 k-point for the optics, 46 empty bands): 21 s on 4 vCPUs (AMD EPYC).", "Together these used 9.7 vCPU-minutes."]}}